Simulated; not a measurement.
{"material": "amorphous SiO₂/largely crystalline HfO₂ with an oxide layer of 50% Ga and 50% Li", "family": "dipole layers between amorphous silica and largely crystalline hafnia", "design": {"dopant": "Li", "codopant": "Ga", "share": 50}, "added_cations_1e14_per_cm2": {"Ga": 3.63, "Li": 3.63}, "method": "Learned potentials made this structure. NEP89 quenched the two films, and PET-MAD relaxed them, and then, with every mass set to 25 u, melted the middle of the stack at 5000 K, held it at 3200 K for 4.5 ps, cooled it to 1400 K in 9 ps and then to 100 K, and relaxed it. r²SCAN at 500 eV (PAW, Γ point, dipole correction) then relaxed it for up to 12 steps, towards 0.12 eV/Å. Atoms tagged 0 stayed where the potentials put them, and those tagged 2 moved as one body. The undoped stacks' and crystalline oxides' values were calculated beforehand in the DFT code, with the same PAW files. A threshold shift is the vacuum step of a blank, which is the same stack with a layer of HfO₂, less this stack's.", "check_against_measurements": "This method missed its check: for six elements, differences between mean shifts were 0.32 V off, where 0.25 was allowed and predicting no change gives 0.44. That supports a large change's direction, and not its size. The other quantities are unchecked. No measured shift was compared for Ga. No measured shift was compared for Li.", "limits": "There is no silicon channel, gate metal or fixed charge, and the layer was put at the interface by hand. The potentials have no explicit long-range electrostatics. PET-MAD's energies favour large dipoles more than r²SCAN's do, so it probably exaggerates differences between layers. The slab's free faces can set its gap. The melt's height is fixed by an assumed volume for each oxide, which the added thickness mostly repeats.", "note": "This is one small glass. Its step scatters from glass to glass by 0.6 to 1.2 V, depending on the layer, so only the mean of many is a prediction. A state's shares are as the DFT code divides it among the atoms, and another division would give other shares.", "zero_of_the_shifts": "The blank only adds HfO₂ to HfO₂, which should shift nothing, yet its vacuum step lies 0.26 ± 0.05 V from that of the stack with no layer, for an unknown cause. So the zero of these shifts is unsure by about that much, and those from the blank were mostly more negative than the measured ones.", "threshold_shift_of_all_cells_V": {"mean": -0.603, "standard_error": 0.082, "cells": 127, "mean_from_the_stack_with_no_layer": -0.336}, "r2SCAN": {"vacuum_step_hafnia_less_silica_eV": -1.635, "slab_gap_eV": 4.353, "highest_filled_state_shares": {"O": 0.94, "Si": 0.01, "Hf": 0.01, "Ga": 0.03, "Li": 0.01}, "lowest_empty_state_shares": {"O": 0.39, "Si": 0.0, "Hf": 0.61, "Ga": 0.0, "Li": 0.0}, "threshold_shift_V": 0.174, "largest_force_left_eV_per_angstrom": 0.066, "dopants": {"Ga": {"effective_coordination_number": 3.62, "oxygen_bond_angstrom": 1.83, "share_of_its_oxygens_on_Si": 0.54, "share_of_its_oxygens_on_Hf": 0.46}, "Li": {"effective_coordination_number": 3.53, "oxygen_bond_angstrom": 1.983, "share_of_its_oxygens_on_Si": 0.15, "share_of_its_oxygens_on_Hf": 0.85}}, "Si_O_Si_bridges": 43, "oxygens_on_one_Si": 10, "O_O_bonds": 0}, "structure_from_the_learned_potentials": {"cell_angstrom": [10.5, 10.5, 28.0], "elements": "O Si O O O O O O O O O O O Si Si Si O O Si Si O O O O Si Si O Si Si O Si O Si O O O O Si O Si Si O O O Si O O O O O Si O O O O O O O Si O Si O Si O O Si Si Si Si O O O Hf O O Hf Hf O O O O O O O O O O O O Hf O O O Hf O Hf O O O O O O Hf O Hf O O Hf Hf Hf O O Hf O O O Hf Hf O O O O Hf O Hf Hf O Hf O Hf O Hf O O Hf Hf O O O Hf O O O Hf O Ga O Li O Li O Ga Li Ga Li O O O Ga O", "tags": "0110011100010000110011011111000110010011100000101001011000011110001100111112112222211121222111121121222111221121222211221121212211222112221112121111111111111111", "positions_angstrom": [[9.02, 7.674, 6.162], [8.854, 8.391, 12.277], [1.65, 9.474, 9.769], [6.569, 7.898, 8.772], [5.704, 0.952, 7.813], [3.439, 8.144, 10.787], [10.306, 7.768, 12.754], [2.572, 1.673, 9.964], [7.184, 9.766, 6.224], [5.627, 4.313, 5.596], [6.888, 3.154, 7.48], [1.759, 2.678, 12.318], [9.786, 10.264, 6.121], [10.114, 6.482, 6.5], [3.222, 9.884, 6.442], [6.782, 3.162, 5.852], [8.901, 9.911, 12.804], [1.803, 8.7, 17.203], [4.653, 4.762, 6.861], [9.652, 3.538, 6.136], [5.511, 5.861, 10.379], [1.085, 6.877, 10.609], [3.261, 10.345, 7.994], [8.94, 2.823, 12.667], [5.314, 4.72, 11.539], [2.121, 7.907, 9.849], [0.162, 0.564, 17.93], [0.672, 6.649, 13.485], [9.175, 4.836, 8.758], [6.327, 1.685, 5.362], [5.993, 0.391, 6.29], [7.025, 10.289, 10.036], [3.813, 9.282, 11.928], [0.166, 2.249, 5.995], [3.303, 5.57, 6.437], [0.447, 5.222, 12.522], [5.41, 5.811, 7.827], [2.508, 6.942, 6.854], [5.75, 2.161, 9.871], [7.328, 2.891, 12.704], [7.703, 8.934, 9.467], [2.224, 7.022, 8.446], [3.272, 8.268, 6.362], [9.987, 6.098, 8.092], [8.67, 9.215, 6.652], [1.891, 0.118, 5.821], [8.584, 8.283, 10.669], [4.352, 3.371, 7.698], [6.726, 1.446, 12.175], [10.084, 5.055, 5.69], [0.534, 0.724, 6.524], [9.845, 4.7, 10.229], [1.067, 7.062, 6.142], [2.582, 10.001, 12.708], [6.764, 3.99, 11.643], [8.748, 9.251, 8.274], [8.274, 3.358, 5.28], [9.363, 3.619, 7.72], [5.638, 2.512, 8.287], [4.089, 3.612, 11.256], [6.066, 0.833, 10.824], [4.991, 5.312, 13.007], [0.71, 5.332, 10.824], [4.597, 10.316, 5.722], [0.81, 0.624, 8.154], [6.348, 6.304, 9.027], [2.602, 3.015, 10.957], [3.523, 7.569, 14.088], [2.168, 0.381, 9.043], [7.698, 5.417, 9.022], [7.747, 7.418, 12.939], [1.843, 4.312, 10.307], [0.334, 7.321, 17.003], [9.18, 8.403, 17.002], [7.128, 8.756, 19.054], [1.947, 0.635, 22.287], [1.843, 10.088, 18.634], [4.826, 6.389, 18.012], [3.696, 7.034, 22.719], [3.696, 9.84, 22.659], [7.195, 9.842, 22.667], [7.198, 1.784, 22.717], [3.697, 4.591, 22.664], [5.494, 1.105, 16.785], [7.217, 3.248, 19.011], [7.416, 5.782, 18.442], [8.936, 4.638, 20.711], [4.081, 6.55, 15.225], [8.945, 7.359, 20.903], [8.946, 0.637, 22.289], [5.445, 9.886, 20.706], [2.225, 6.072, 17.268], [2.987, 8.731, 15.105], [7.286, 2.166, 17.047], [0.184, 8.692, 19.136], [1.947, 5.885, 22.291], [7.4, 9.357, 15.113], [6.736, 6.215, 15.517], [8.935, 9.886, 20.705], [7.447, 0.624, 18.3], [7.194, 4.593, 22.673], [5.445, 4.637, 20.71], [5.448, 0.636, 22.291], [6.704, 3.278, 14.173], [5.672, 4.767, 18.595], [3.689, 8.77, 19.013], [3.696, 1.782, 22.717], [0.197, 3.222, 21.191], [0.079, 1.945, 16.269], [1.798, 4.5, 18.532], [1.944, 4.633, 20.709], [0.187, 3.46, 19.188], [3.698, 8.471, 21.188], [1.947, 2.107, 20.9], [5.447, 7.358, 20.906], [1.944, 9.882, 20.704], [3.658, 7.683, 17.104], [8.942, 4.536, 18.624], [0.194, 9.841, 22.657], [0.197, 7.034, 22.717], [5.282, 8.907, 16.937], [8.609, 1.264, 15.709], [0.197, 8.47, 21.187], [3.478, 0.768, 18.317], [7.196, 3.227, 21.194], [8.924, 9.672, 18.526], [7.198, 7.035, 22.72], [3.697, 3.222, 21.191], [1.754, 3.024, 17.166], [5.473, 4.759, 14.87], [0.198, 1.782, 22.716], [8.945, 5.888, 22.294], [5.449, 2.109, 20.905], [10.439, 5.821, 18.229], [5.43, 10.131, 18.462], [5.448, 5.886, 22.295], [8.947, 2.11, 20.903], [0.195, 4.592, 22.662], [9.092, 3.26, 17.049], [3.744, 2.309, 16.8], [3.729, 3.687, 18.836], [1.946, 7.356, 20.902], [5.782, 3.683, 16.846], [7.196, 8.476, 21.191], [3.727, 3.753, 15.303], [0.118, 3.277, 13.036], [4.769, 10.437, 11.28], [2.535, 2.7, 14.184], [0.369, 6.529, 15.07], [5.746, 10.11, 15.549], [0.3, 0.133, 14.989], [2.074, 10.261, 14.475], [2.427, 5.119, 15.572], [7.212, 7.65, 14.616], [6.75, 7.366, 17.666], [0.615, 3.12, 14.749], [2.275, 6.866, 13.311], [2.814, 1.176, 15.418], [8.922, 10.307, 14.577], [4.564, 8.319, 13.074]]}, "structure_after_r2SCAN": {"cell_angstrom": [10.5, 10.5, 28.0], "elements": "O Si O O O O O O O O O O O Si Si Si O O Si Si O O O O Si Si O Si Si O Si O Si O O O O Si O Si Si O O O Si O O O O O Si O O O O O O O Si O Si O Si O O Si Si Si Si O O O Hf O O Hf Hf O O O O O O O O O O O O Hf O O O Hf O Hf O O O O O O Hf O Hf O O Hf Hf Hf O O Hf O O O Hf Hf O O O O Hf O Hf Hf O Hf O Hf O Hf O O Hf Hf O O O Hf O O O Hf O Ga O Li O Li O Ga Li Ga Li O O O Ga O", "tags": "0110011100010000110011011111000110010011100000101001011000011110001100111112112222211121222111121121222111221121222211221121212211222112221112121111111111111111", "positions_angstrom": [[9.02, 7.674, 6.162], [8.936, 8.248, 12.196], [1.654, 9.476, 9.777], [6.569, 7.898, 8.772], [5.704, 0.952, 7.813], [3.496, 8.1, 10.667], [10.437, 7.766, 12.699], [2.619, 1.685, 9.903], [7.184, 9.766, 6.224], [5.627, 4.313, 5.596], [6.888, 3.154, 7.48], [1.788, 2.676, 12.21], [9.786, 10.264, 6.121], [10.114, 6.482, 6.5], [3.222, 9.884, 6.442], [6.782, 3.162, 5.852], [8.884, 9.789, 12.638], [1.827, 8.529, 16.963], [4.653, 4.762, 6.861], [9.652, 3.538, 6.136], [5.528, 5.857, 10.373], [1.081, 6.869, 10.568], [3.261, 10.345, 7.994], [8.981, 2.769, 12.561], [5.363, 4.677, 11.484], [2.121, 7.907, 9.824], [0.161, 0.322, 17.744], [0.768, 6.579, 13.366], [9.175, 4.836, 8.758], [6.327, 1.685, 5.362], [5.993, 0.391, 6.29], [7.092, 10.252, 10.039], [3.878, 9.215, 11.816], [0.166, 2.249, 5.995], [3.303, 5.57, 6.437], [0.484, 5.171, 12.433], [5.41, 5.811, 7.827], [2.508, 6.942, 6.854], [5.788, 2.137, 9.858], [7.375, 2.841, 12.626], [7.726, 8.889, 9.462], [2.224, 7.022, 8.446], [3.272, 8.268, 6.362], [9.987, 6.098, 8.092], [8.67, 9.215, 6.652], [1.891, 0.118, 5.821], [8.594, 8.129, 10.606], [4.352, 3.371, 7.698], [6.756, 1.396, 12.142], [10.084, 5.055, 5.69], [0.534, 0.724, 6.524], [9.873, 4.664, 10.202], [1.067, 7.062, 6.142], [2.626, 9.899, 12.574], [6.807, 3.939, 11.566], [8.748, 9.251, 8.274], [8.274, 3.358, 5.28], [9.363, 3.619, 7.72], [5.638, 2.512, 8.287], [4.128, 3.603, 11.178], [6.108, 0.796, 10.784], [5.054, 5.253, 12.951], [0.748, 5.312, 10.747], [4.597, 10.316, 5.722], [0.81, 0.624, 8.154], [6.348, 6.304, 9.027], [2.642, 3.029, 10.871], [3.614, 7.443, 13.908], [2.168, 0.381, 9.043], [7.698, 5.417, 9.022], [7.959, 7.185, 12.927], [1.895, 4.324, 10.202], [0.369, 7.135, 16.897], [9.188, 8.172, 16.725], [7.15, 8.48, 18.81], [1.957, 0.331, 22.042], [1.862, 9.878, 18.409], [4.848, 6.121, 17.742], [3.706, 6.73, 22.474], [3.706, 9.537, 22.414], [7.204, 9.539, 22.422], [7.208, 1.48, 22.472], [3.706, 4.288, 22.42], [5.507, 0.884, 16.583], [7.232, 2.975, 18.78], [7.42, 5.535, 18.297], [8.946, 4.334, 20.466], [4.128, 6.412, 15.053], [8.955, 7.056, 20.658], [8.955, 0.334, 22.044], [5.455, 9.582, 20.461], [2.245, 5.878, 17.112], [3.057, 8.591, 14.925], [7.291, 1.942, 16.83], [0.191, 8.376, 18.862], [1.956, 5.582, 22.046], [7.404, 9.228, 14.931], [6.784, 6.085, 15.478], [8.945, 9.583, 20.46], [7.468, 0.362, 18.056], [7.204, 4.29, 22.428], [5.455, 4.334, 20.465], [5.457, 0.332, 22.046], [6.764, 3.211, 14.097], [5.684, 4.529, 18.394], [3.702, 8.5, 18.79], [3.706, 1.478, 22.472], [0.207, 2.918, 20.946], [0.091, 1.758, 16.092], [1.794, 4.254, 18.315], [1.954, 4.33, 20.464], [0.186, 3.187, 18.95], [3.708, 8.168, 20.943], [1.957, 1.803, 20.655], [5.456, 7.055, 20.661], [1.954, 9.578, 20.459], [3.672, 7.476, 16.906], [8.955, 4.299, 18.4], [0.204, 9.538, 22.412], [0.207, 6.73, 22.472], [5.313, 8.681, 16.714], [8.626, 1.093, 15.502], [0.207, 8.167, 20.942], [3.504, 0.516, 18.111], [7.206, 2.923, 20.949], [8.918, 9.409, 18.278], [7.208, 6.732, 22.475], [3.707, 2.919, 20.946], [1.776, 2.758, 16.996], [5.497, 4.65, 14.802], [0.208, 1.479, 22.471], [8.955, 5.584, 22.049], [5.458, 1.806, 20.66], [10.463, 5.562, 18.037], [5.464, 9.89, 18.225], [5.457, 5.583, 22.05], [8.956, 1.807, 20.658], [0.205, 4.288, 22.417], [9.09, 3.059, 16.819], [3.782, 2.126, 16.618], [3.743, 3.425, 18.612], [1.956, 7.052, 20.657], [5.794, 3.453, 16.656], [7.206, 8.172, 20.946], [3.734, 3.625, 15.169], [0.15, 3.231, 12.935], [4.805, 10.4, 11.199], [2.561, 2.56, 14.045], [0.498, 6.39, 14.942], [5.704, 9.903, 15.302], [0.329, -0.005, 14.816], [2.102, 10.104, 14.327], [2.416, 4.996, 15.367], [7.358, 7.482, 14.575], [6.725, 7.06, 17.419], [0.651, 2.995, 14.631], [2.367, 6.755, 13.124], [2.872, 1.016, 15.22], [8.94, 10.156, 14.402], [4.654, 8.233, 12.926]]}, "run_times": ["melt and quench of 2 cells with the learned potential PET-MAD, 64 runs (160 atoms): 3,092 to 6,317 s each on 4 vCPUs (AMD EPYC, Intel Xeon).", "r²SCAN relaxation, 128 runs (160 atoms): 94 to 675 s each on 16 vCPUs (AMD EPYC, Intel Xeon).", "HSE06 single point, 4 runs (160 atoms): 408 to 799 s each on 16 vCPUs (AMD EPYC, Intel Xeon)."]}